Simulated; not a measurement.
{"formula": "HfS3", "space_group": "P2_1/m", "property": "effective masses", "method": {"name": "r²SCAN+rVV10 without spin–orbit coupling or phonons, as the bare bands' conductivity masses, averaged over each edge's carriers at 300 K", "program": "The DFT code and BoltzTraP2 26.3.1", "known_error": "In our tests against HSE06 with spin–orbit coupling, r²SCAN's mean masses were 8% off for the electrons of 12 semiconductors and 13% off for the holes of nine, which were mostly too light."}, "notes": ["The layers lie in the ab plane.", "A carrier's mass is the harmonic mean over directions.", "The distance to the next band is the least at one k-point, among the states within 0.1 eV of the edge.", "Coordinates of k are in the reciprocal axes of the conventional cell.", "The remaining notes are on the crystal's structure and ground state.", "The gap in r²SCAN+rVV10 is typically 20 to 30% too narrow, by our tests."], "values": {"electron_mass_mₑ": 0.66, "electron_masses_by_direction_mₑ": {"along b": 0.28, "at 2° from a": 1.1, "at 2° from the normal to the ab plane": 14}, "electron_mass_within_layers_mₑ": 0.45, "electron_density_of_states_mass_mₑ": 1.4, "effective_density_of_conduction_states_at_300_K_per_cm3": 4e+19, "conduction_bottom_at": "zone-boundary point k = (0, 0, 0.5)", "distance_to_the_next_conduction_band_eV": 0.64, "hole_mass_mₑ": 0.86, "hole_masses_by_direction_mₑ": {"along b": 0.41, "along a": 1.2, "normal to the ab plane": 5.0}, "hole_mass_within_layers_mₑ": 0.61, "hole_density_of_states_mass_mₑ": 2.1, "effective_density_of_valence_states_at_300_K_per_cm3": 7.8e+19, "valence_top_at": "near k = (0.2, 0, −0.05)", "distance_to_the_next_valence_band_eV": 0.01}, "structure": {"cell": {"a": 5.104, "b": 3.596, "c": 8.987, "beta": 97.43}, "sites": [["Hf", "2e", 0.2149, 0.25, 0.3453], ["S", "2e", 0.0302, 0.25, 0.8277], ["S", "2e", 0.6233, 0.25, 0.8301], ["S", "2e", 0.7377, 0.25, 0.4466]], "relaxed_in": "r²SCAN+rVV10", "starting_structure": "a calculated one from the Materials Project"}, "ground_state": {"method": "r²SCAN+rVV10", "program": "dft", "energy_above_hull_meV_per_atom": 0, "magnetic_order": "none"}, "run_times": {"this_property": ["r²SCAN+rVV10 single point with band energies, 5 runs (8 atoms, 60 k-points): from 6 s (bands at 102 k-points) to 16 s (bands at 320 k-points) on 16 vCPUs, summing to 54 s.", "r²SCAN+rVV10 single point with band energies (8 atoms, 60 k-points, bands at 1 k-point): 5 s on 4 vCPUs (AMD EPYC).", "BoltzTraP2, band interpolation and Boltzmann transport (8 atoms, 7 bands, 608 irreducible k-points): 9 s on 4 vCPUs (AMD EPYC).", "Together these used 15 vCPU-minutes."]}}